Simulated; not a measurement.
{"formula": "MnCrF4", "space_group": "P2_1/c", "property": "orbital make-up of the electronic states", "method": {"name": "r²SCAN+U (U = 1.7 eV on Mn and 1 eV on Cr), with Löwdin's projections of the states", "program": "our DFT code", "known_error": "In our tests on eleven compounds of Cr to Ni, VASP's U, which acts on other orbitals than our DFT code's, gave the d states 1 to 9 points more of the valence edge, in one made the lowest empty state another band's, and moved the d states' centre up by up to 0.4 eV and the anion's p down by up to 0.6 in the five where those were compared, while another choice of orbitals often changes a share by 10 to 60% of itself."}, "notes": ["Our DFT code projects the states on free atoms' orbitals, made orthogonal by Löwdin's method, and our own script averages over energy, so counts and shares are approximate.", "A shell's centre is the mean energy of the middle 80% of its filled states, over all its element's atoms, and its marks are the means around their 10% and 90% points. Its count includes its share of the bonds, so a formally empty shell has one too.", "What a shell has below the lowest energy that is counted, as in the 2s bands of N, O and F, is left out, so its count can be short.", "Energies are from the valence-band top, and states are counted down to −12 eV. A shell may have gaps between its marks, so its centre is a mean and needn't be a level. Weight in a distant band can pull a mark far out, and the centre too.", "The U lowers the filled states of the shell that it acts on and raises the empty ones, so these figures depend on its size.", "The shares of the highest filled and the lowest empty state are means over any states that are degenerate with them. Those within 0.3 eV can differ, since a flatter band nearby can outweigh that state.", "The rest of the states lies in shells that aren't named, such as most elements' outer s, or in no orbital, as between the atoms. At the lowest empty state it is so large that the named shells are a poor description. Most metals' empty p shells aren't projected on, so their neighbours' counts and shares take in part of that weight.", "The remaining notes are on the crystal's structure and ground state.", "In our tests on five chlorides and bromides, the gap in r²SCAN with a U was up to 1.5 eV too narrow. We have tested no fluoride, whose gap may be several eV too narrow.", "r²SCAN+U can choose the wrong magnetic order, or give one to a crystal that really has none."], "caution": "The crystal's structure or ground state is in some doubt; see the notes after the results.", "structure": {"cell": {"a": 5.697, "b": 4.83, "c": 6.037, "beta": 109.39}, "sites": [["Mn", "2a", 0, 0, 0], ["Cr", "2d", 0.5, 0, 0.5], ["F", "4e", 0.1633, 0.186, 0.3437], ["F", "4e", 0.3364, 0.7068, 0.6189]], "relaxed_in": "r²SCAN+U (U = 1.7 eV on Mn and 1 eV on Cr)", "starting_structure": "a calculated one from the Alexandria database"}, "values": {"filled_shells": {"Mn 3d": {"electrons_per_atom": 5.1, "centre_eV": -3.52, "lower_mark_eV": -7.0, "upper_mark_eV": -2.1}, "Cr 3d": {"electrons_per_atom": 4.3, "centre_eV": -1.55, "lower_mark_eV": -6.6, "upper_mark_eV": -0.1}, "F 2p": {"electrons_per_atom": 5.7, "centre_eV": -6.27, "lower_mark_eV": -7.5, "upper_mark_eV": -4.7}}, "shares_within_0.3_eV_of_the_valence_band_top_percent": {"Cr 3d": 83, "F 2p": 11, "Mn 3d": 1, "the rest": 6}, "shares_within_0.3_eV_of_the_conduction_band_bottom_percent": {"Cr 3d": 69, "F 2p": 9, "Mn 3d": 5, "the rest": 17}, "shares_of_the_highest_filled_state_percent": {"Cr 3d": 81, "F 2p": 13, "Mn 3d": 1, "the rest": 6}, "shares_of_the_lowest_empty_state_percent": {"Cr 3d": 22, "F 2p": 3, "Mn 3d": 3, "the rest": 71}}, "ground_state": {"method": "r²SCAN+U", "program": "our DFT code", "energy_above_hull_meV_per_atom": 15, "magnetic_order": "antiferromagnetic"}, "notes_on_the_results": {"notes": ["The remaining notes are on the crystal's structure and ground state.", "The lowest calculated mixture of competing phases rests on the fitted energy of Cr, with which that metal's compounds are usually off by 0.1 eV for each of its atoms, and seldom by over 0.3. Alloys and other metal-rich compounds of Cr are left out in r²SCAN+U, and one of them might lower the mixture.", "The electrons with a U may settle in several states, and this is the lowest that a search found in this cell."]}, "run_times": {"this_property": ["Our DFT code, r²SCAN+U single point with density of states (12 atoms, 5×5×5 k-mesh, 1,320-point k-mesh for the density of states, spin-polarised): 91 s on 16 vCPUs (AMD EPYC)."]}}